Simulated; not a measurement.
{"formula": "C16H24Cl4CuN2", "space_group": "C2", "property": "refractive index and optical absorption", "method": {"name": "r²SCAN+rVV10 by independent particles, moved to HSE06's gap, without excitons, local fields, phonons or spin–orbit coupling", "program": "dft", "known_error": "We have no test on magnets, and in our tests on 54 other crystals with direct gaps over 1.2 eV, it missed the refractive index measured below the gap by 3% on average."}, "notes": ["In a magnet one shift for all transitions is crude, and those within an ion's own shell, which colour many such crystals, are missing.", "The onsets share the error of HSE06's gap. In our tests on 44 magnetic insulators of 3d metals, HSE06 missed the measured gap, mostly an edge of absorption, by 0.7 eV on average, and was usually too wide.", "Coordinates of k are in the reciprocal axes of the conventional cell.", "The remaining notes are on the crystal's structure and ground state.", "r²SCAN binds monovalent Cu in halides too weakly against divalent Cu and the metal, by 0.3 to 0.5 eV for each Cu atom in our tests against measurement. So it makes the real CuCl, CuBr and CuI unstable, and halides with less Cu too stable.", "Without a U, the gap in r²SCAN+rVV10 of a compound with moments on an open d shell can be several times too narrow.", "r²SCAN+rVV10 can choose the wrong magnetic order, or give one to a crystal that really has none."], "caution": "The crystal's structure or ground state is in some doubt; see the notes after the results.", "structure": {"cell": {"a": 10.096, "b": 7.135, "c": 13.676, "beta": 95.25}, "sites": [["N", "4c", 0.1578, 0.0113, 0.1363], ["H", "4c", -0.0056, 0.8247, 0.3449], ["H", "4c", 0.0207, 0.0655, 0.2366], ["H", "4c", 0.0189, 0.2391, 0.5946], ["H", "4c", 0.0861, 0.5813, 0.4615], ["H", "4c", 0.1143, 0.8833, 0.118], ["H", "4c", 0.1089, 0.4796, 0.7119], ["H", "4c", 0.12, 0.1062, 0.0842], ["H", "4c", 0.1279, 0.3659, 0.2118], ["H", "4c", 0.1699, 0.3002, 0.3355], ["H", "4c", 0.1714, 0.0381, 0.508], ["H", "4c", 0.2128, 0.7724, 0.7516], ["H", "4c", 0.2582, 1.0012, 0.1299], ["Cu", "2a", 0, 0.4488, 0], ["C", "4c", 0.1013, 0.8063, 0.3586], ["C", "4c", 0.1257, 0.2581, 0.6075], ["C", "4c", 0.129, 0.0664, 0.2381], ["C", "4c", 0.1525, 0.6701, 0.4242], ["C", "4c", 0.1765, 0.3946, 0.6731], ["C", "4c", 0.1817, 0.2632, 0.2595], ["C", "4c", 0.1861, 0.9198, 0.3095], ["C", "4c", 0.2108, 0.1456, 0.5586], ["Cl", "4c", 0.0323, 0.6602, 0.8828], ["Cl", "4c", 0.1233, 0.2285, 0.9313]], "relaxed_in": "r²SCAN+rVV10", "starting_structure": "a measured one from the Crystallography Open Database"}, "values": {"refractive_index_at_long_wavelengths": 1.68, "electronic_permittivity": 2.81, "refractive_index_at_589_nm": 1.71, "refractive_index_at_589_nm_by_polarisation": {"at 25° from c": 1.67, "along b": 1.71, "at 19° from a": 1.74}, "birefringence_at_long_wavelengths": 0.064, "birefringence_at_589_nm": 0.07, "abbe_number": 28, "onset_of_direct_absorption_at_1_per_μm_eV": 3.36, "onset_above_band_gap_eV": 0.4, "onset_of_direct_absorption_at_10_per_μm_eV": 3.98, "direct_absorption_at_589_nm_per_μm": 0, "efficiency_of_an_ideal_solar_cell_0.5_μm_thick_by_direct_absorption_percent": 1.3}, "ground_state": {"method": "r²SCAN+rVV10", "program": "dft", "energy_above_hull_meV_per_atom": 104, "magnetic_order": "ferromagnetic", "kind_of_order_is_decided_in_this_method": false}, "notes_on_the_results": {"notes": ["Every transition is moved up by 1.60 eV, which makes the least direct gap 3.36 eV, as in HSE06. The band gap in HSE06 is 2.96 eV, and without a phonon or the flip of a spin nothing is absorbed between the two.", "The transition across r²SCAN+rVV10's least direct gap, at a point near k = (0.47, 0, −0.53), is weak: its Kane energy 2|p|²/m is 0.02 eV, as a mean over polarisations. No transition at that point up to 3.0 eV higher has a mean Kane energy of 1 eV.", "Some polarisation reaches 1 per μm at 3.36 eV, and each has done so by 3.58 eV. But they don't all reach it at once until 4.12 eV.", "Up to 10 eV, the mean ε₂, smoothed by 0.1 eV, has peaks of 0.49 at 4.0 eV, 1.4 at 5.6 eV and 5.9 at 6.8 eV.", "Sunlight (AM1.5G) offers 2.1 mA/cm² above the band gap of 2.96 eV, of which a film 500 nm thick on a mirror, with no reflection at its front, absorbs 0.5 by direct transitions. With only the radiative loss of a perfect absorber with that gap, a film's efficiency would be 1.3%.", "The remaining notes are on the crystal's structure and ground state.", "Its volume ends 7% smaller than in the measured structure from which it began. The calculation leaves out thermal and zero-point expansion.", "The magnetic order is undecided, since the lowest states are too close to rank with confidence.", "The gap depends on the order: in r²SCAN+rVV10 and on the same k-points, another state, with opposed spins and no net moment, has a gap that is 0.06 eV wider."]}, "run_times": {"this_property": ["HSE06 single point with band energies (47 atoms, 18 k-points, bands at 6 k-points, spin-polarised): 1.9 min on 16 vCPUs (Intel Xeon).", "r²SCAN+rVV10 single point with independent-particle optics (47 atoms, 108 k-points, 190 bands, k·p interpolation between the k-points, spin-polarised): 1.8 min on 16 vCPUs (AMD EPYC).", "r²SCAN+rVV10 single point with independent-particle optics (47 atoms, 108 k-points, 1 k-point for the optics, 62 empty bands, spin-polarised): 1.8 min on 16 vCPUs (AMD EPYC).", "Together these used 87 vCPU-minutes."]}}